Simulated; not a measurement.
{"formula": "Sc2Se2S", "space_group": "C2/m", "property": "point defect", "of": {"defect": "interstitial H"}, "method": {"name": "r²SCAN supercell at one k-point, searched from several starting structures in PBEsol, corrected for its size, and set against HSE06's band edges", "program": "VASP 6.6.1, with our DFT code for the band edges and the permittivity, and pydefect 0.10.1 for the correction", "known_error": "Hydrogen's levels were 0.07 eV from measured ones on average in eight semiconductors; formation energies were 0.5 eV off for Schottky and Frenkel pairs, nearly all in halides, and a like calculation of neutral oxygen vacancies was 0.8 eV off."}, "notes": ["Charges from +1 to −1 were calculated, in a supercell of 50 atoms whose images lie 10.5 Å apart. There, at one mean-value k-point, away from Γ, VASP relaxed eleven defect structures with PBEsol, and then, with r²SCAN, the best at each charge that the defect held. A relaxation stops, often at its first step in the second functional, once it is predicted to gain under 4 meV more in the first or 8 meV in the second, and that gain is counted. One that runs out of steps may have up to 50 meV left. The size correction (after Kumagai and Oba) uses a static permittivity of 21 to 25 by axis.", "H₂ is taken as no richer than at 1000 K and 1 bar, and all else is at 0 K. Steam and hydrogen's other gaseous compounds are counted only as solids at 0 K, so in a crystal that hydrogen reduces easily the true formation energy is higher.", "Only its likeliest places were calculated, so a lower one may have been missed. Only the nearest neighbours are listed, so longer bonds may be left out."], "structure": {"cell": {"a": 6.524, "b": 11.458, "c": 6.487, "beta": 107.19}, "sites": [["Sc", "2a", 0, 0, 0], ["Sc", "2d", 0, 0.5, 0.5], ["Sc", "4g", 0, 0.3376, 0], ["Se", "8j", 0.2422, 0.164, 0.252], ["S", "4i", 0.2746, 0, 0.7685]], "relaxed_in": "r²SCAN", "starting_structure": "a calculated one, made by putting other elements into a structure from the Materials Project or the Crystallography Open Database and relaxing it with the learned potential PET-OMat"}, "values": {"host_band_gap_eV": 1.53, "stable_charges": [1, -1], "transition_levels": [{"charges": "+1/-1", "above_valence_band_eV": 1.35, "below_conduction_band_eV": 0.18}], "formation_energy_with_fermi_level_at_valence_band_top_eV": {"+1": 0.42, "-1": 3.12}, "formation_energy_with_fermi_level_in_mid_gap_eV": 1.19, "growth_for_these_energies": {"favours_the_defect": "most", "chemical_potentials_from_elements_at_0_K_eV": {"H": -0.71}, "in_equilibrium_with": ["H₂ gas at 1000 K and 1 bar"]}}, "ground_state": {"method": "r²SCAN", "program": "our DFT code", "energy_above_hull_meV_per_atom": 8, "magnetic_order": "none"}, "notes_on_the_results": {"notes": ["Aligned by the mean electrostatic potential, HSE06's valence-band top lies 0.23 eV below r²SCAN's, and its conduction-band bottom 0.28 eV above r²SCAN's, whose gap is 1.02 eV with the supercell's settings. Unless it is said below, a deep level stays put while those edges move, so its depth changes by that edge's shift.", "The level (+1/−1) takes more than one electron at once (negative U), and there the charge 0 lies 0.17 eV higher by a hydrogen-like estimate.", "At a charge of +1, it has 1 S at 1.37 Å. At a charge of −1, it has 3 Sc at 2.01 to 2.07 Å and 1 Se at 2.43 Å.", "The remaining notes are on the crystal's structure and ground state.", "At its size, the gap in r²SCAN is typically 20 to 40% too narrow, by our tests, and can be under half the real one."]}, "run_times": {"this_property": ["Our DFT code, r²SCAN single point (10 atoms, 36 k-points): 5 s on 4 vCPUs (AMD EPYC 9R45).", "Our DFT code, HSE06 single point with band energies (10 atoms, 80 k-points, bands at 2 k-points): 2.6 min on 16 vCPUs (Intel Xeon).", "Our DFT code, r²SCAN single point with band energies (10 atoms, 100 k-points, bands at 4 k-points): 13 s on 4 vCPUs (Intel Xeon 6975P-C).", "Our DFT code, r²SCAN DFPT Γ-point phonons, permittivity and Born charges with their ground state (10 atoms, 80 k-points, further k-points of its own for the field's response): 3.5 min on 4 vCPUs (Intel Xeon Gold 6455B).", "pydefect, finite-size charge corrections, 11 runs: 2 to 3 s each on 4 vCPUs (AMD EPYC), summing to 23 s.", "Its runs, timed or not, include those on the perfect crystal, and any on an element, but not those behind its hull of competing phases."]}}